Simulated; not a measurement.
{"formula": "Ba2HfIrO6", "space_group": "Fm-3m", "property": "magnetic moments under pressure", "method": {"name": "r²SCAN, from cells of slightly less and more volume with the shape and atoms relaxed, at 0 K", "program": "The DFT code (and the DFT code for the ground state's spin–orbit coupling)", "known_error": "In our tests of r²SCAN on three strongly magnetic metals, the net moment's fall with pressure was within 12% of the measured one in two of them, but three times too small in YFe₂, and in 29 crystals whose d ln m/d ln V was 1 or more, another meta-GGA found no magnetic order in half, and typically differed by a factor of two in the rest."}, "notes": ["The values leave out spin–orbit coupling.", "The remaining notes are on the crystal's structure and ground state.", "Without a U, r²SCAN can turn an insulating oxide or halide with moments into a metal.", "The magnetic orders were compared without spin–orbit coupling, which is strong on Ir, and can change which is lowest.", "r²SCAN can give a metal moments that are too large, or that the real one lacks, and can choose the wrong order."], "caution": "The crystal's structure or ground state is in some doubt; see the notes after the results.", "values": {"log_moment_slope_with_log_volume": null, "hydrostatic_bulk_modulus_GPa": 182}, "structure": {"cell": {"a": 8.179}, "sites": [["Ba", "8c", 0.25, 0.25, 0.25], ["Hf", "4a", 0, 0, 0], ["Ir", "4b", 0.5, 0.5, 0.5], ["O", "24e", 0.2533, 0, 0]], "relaxed_in": "r²SCAN", "starting_structure": "a calculated one from the Alexandria database"}, "ground_state": {"method": "r²SCAN", "program": "The DFT code, and the DFT code for spin–orbit coupling, in r²SCAN's locally collinear form", "energy_above_hull_meV_per_atom": 11, "magnetic_order": "ferromagnetic"}, "notes_on_the_results": {"notes": ["With 2% less and more volume (steps of 0.02 in ln V), and the shape and atoms relaxed, in the same magnetic order, the pressure changes by +3.82 and −3.48 GPa, which is a bulk modulus of 182 GPa.", "The remaining notes are on the crystal's structure and ground state.", "The Ir ions lie on a symmetry axis and, by a rough count from the net moment, may have their d level partly filled. Uniform strains that split it led to no clearly lower state, but no run started from a Jahn–Teller distortion that alternates from ion to ion. So r²SCAN could have missed a gap that needs such a distortion, or an order of the orbitals or charges.", "Spin–orbit coupling takes the ground state's density of states at the Fermi level from 0.36 to 0.21 per eV per atom.", "Spin–orbit coupling takes the ground state's largest spin moment from 0.45 to 0.07 μB.", "The run with the coupling was started afresh, and also from larger moments. The starts ended within 0.1 meV per atom of each other, and the first is given.", "With spin–orbit coupling, Ir's spin density can point many ways within each atom, and r²SCAN has no unique form for that. The run with it takes the locally collinear form, which follows the spin's direction at each point. The gap and Ir's spin can depend strongly on that choice, and on the code. The projected form, which is the DFT code's default and takes only the spin along one axis, tends to give narrower gaps, and the multicollinear form wider ones. None is known to be the most accurate."]}, "run_times": {"this_property": ["r²SCAN relaxation in a fixed cell, 3 runs (10 atoms, 9×9×9 k-mesh, spin-polarised): from 9 s (1 step) to 13 s (3 steps) on 16 vCPUs (AMD EPYC), summing to 35 s."]}}